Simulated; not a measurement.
{"formula": "Ti5GaSi2", "space_group": "I4/mcm", "property": "orbital make-up of the electronic states", "method": {"name": "r²SCAN, with Löwdin's projections of the states", "program": "our DFT code", "known_error": "In our tests on 61 crystals, our DFT code and VASP agreed within 0.05 eV on a centre and 1 point on a share nine times in ten, but another choice of orbitals often changes a share by 10 to 60% of itself, and typically moves a centre by 0.1 eV, or by 0.3 for an early metal's d and 0.7 for a metal's p."}, "notes": ["Our DFT code projects the states on free atoms' orbitals, made orthogonal by Löwdin's method, and our own script averages over energy, so counts and shares are approximate.", "A shell's centre is the mean energy of the middle 80% of its filled states, over all its element's atoms, and its marks are the means around their 10% and 90% points. Its count includes its share of the bonds, so a formally empty shell has one too.", "Energies are from the Fermi level, and states are counted down to −17 eV. A shell may have gaps between its marks, so its centre is a mean and needn't be a level. Weight in a distant band can pull a mark far out, and the centre too.", "Densities of states are of both spins, and are converged to about 5%, except beside narrow peaks and in dips. Those at the Fermi level are averaged over about 0.1 eV, so beside a steep edge they take in its tail.", "The rest of the states lies in shells that aren't named, such as most elements' outer s, or in no orbital, as between the atoms. Most metals' empty p shells aren't projected on, so their neighbours' counts and shares take in part of that weight.", "The remaining notes are on the crystal's structure and ground state.", "r²SCAN can give a metal moments that are too large, or that the real one lacks, and can choose the wrong order."], "values": {"filled_shells": {"Ti 3d": {"electrons_per_atom": 2.9, "centre_eV": -1.35, "lower_mark_eV": -4.3, "upper_mark_eV": -0.2}, "Ga 4s": {"electrons_per_atom": 1.2, "centre_eV": -6.66, "lower_mark_eV": -7.6, "upper_mark_eV": -4.3}, "Ga 4p": {"electrons_per_atom": 2.7, "centre_eV": -2.09, "lower_mark_eV": -4.4, "upper_mark_eV": -0.9}, "Si 3p": {"electrons_per_atom": 3.1, "centre_eV": -3.16, "lower_mark_eV": -6.1, "upper_mark_eV": -1.4}}, "states_at_the_fermi_level_per_eV_per_atom": 0.66, "mean_states_per_eV_per_atom_in_ranges_from_the_fermi_level": {"−1.5 to 0 eV": 0.94, "−0.3 to 0 eV": 1.01, "0 to 0.3 eV": 0.58, "0 to 1.5 eV": 0.61}, "shares_at_the_fermi_level_percent": {"Ti 3d": 88, "Ga 4p": 3, "Si 3p": 3, "the rest": 6}, "states_at_the_fermi_level_per_eV_per_atom_of_its_element": {"Ti 3d": 0.92, "Ga 4s": 0.013, "Ga 4p": 0.17, "Si 3p": 0.068}}, "structure": {"cell": {"a": 6.618, "c": 11.503}, "sites": [["Ti", "4c", 0, 0, 0], ["Ti", "16l", 0.1667, 0.6667, 0.1491], ["Ga", "4a", 0, 0, 0.25], ["Si", "8h", 0.3708, 0.8708, 0]], "relaxed_in": "r²SCAN", "starting_structure": "a calculated one from the Alexandria database"}, "ground_state": {"method": "r²SCAN", "program": "our DFT code", "energy_above_hull_meV_per_atom": 43, "magnetic_order": "antiferromagnetic"}, "notes_on_the_results": {"notes": ["Within 1.5 eV of the Fermi level the density of states, per eV and atom and averaged over about 0.1 eV, is highest (1.33) at −0.60 eV. It stays above half of that from −1.33 to −0.03 eV. Within 1.5 eV of the Fermi level it is lowest (0.39) at +0.95 eV."]}, "run_times": {"this_property": ["Our DFT code, r²SCAN single point with density of states (32 atoms, 108 k-points, 600-point k-mesh for the density of states, spin-polarised): 1.7 min on 16 vCPUs (AMD EPYC)."]}}